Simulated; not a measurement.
{"formula": "ZnSiAs2", "space_group": "I-42d", "property": "phonon-limited carrier mobility", "of": {"carriers": "holes"}, "method": {"name": "Iterated Boltzmann equation with all phonons and electron–phonon matrix elements in PBEsol at the structure given, dipoles and quadrupoles included, on bands that our own script fitted to HSE06's, with spin–orbit coupling in the bands but not in the permittivities", "program": "ABINIT 10.8.3, and our DFT code for HSE06's bands", "known_error": "It leaves out defects, dopants and two-phonon scattering, and in our tests on ten mobilities it gave 0.7 to 3.2 times the measured value, and typically 1.7 times."}, "notes": ["The conductivity mass is the harmonic mean over three axes.", "Values without an axis are means over directions.", "The acoustic phonons' share is that of the resistivity's mean over directions, on the coarser mesh of wavevectors.", "The remaining notes are on the crystal's structure and ground state.", "The gap in r²SCAN is typically 20 to 30% too narrow, by our tests."], "caution": "Some of these results are doubtful; see the notes after them.", "values": {"drift_mobility_300K_cm2_per_V_s": 690, "drift_mobility_by_axis_300K_cm2_per_V_s": {"a": 570, "c": 940}, "weighted_mobility_300K_cm2_per_V_s": 150, "diffusion_coefficient_300K_cm2_per_s": 18, "momentum_relaxation_time_300K_fs": 150, "acoustic_branches_share_of_resistance_to_nearest_5_percent": 10, "conductivity_mass_300K_in_electron_masses": 0.38, "conductivity_mass_by_axis_300K_in_electron_masses": {"a": 0.44, "c": 0.3}, "density_of_states_mass_of_all_valleys_300K_in_electron_masses": 0.36, "effective_density_of_states_300K_1e19_per_cm3": 0.53, "modelled_seebeck_coefficient_at_1e18_per_cm3_300K_microvolt_per_K": 320, "modelled_highest_power_factor_300K_microwatt_per_cm_K2": 19, "electronic_permittivity": 10.9, "static_permittivity": 12.5, "highest_phonon_energy_meV": 51}, "structure": {"cell": {"a": 5.606, "c": 10.926}, "sites": [["Zn", "4a", 0, 0, 0], ["Si", "4b", 0, 0, 0.5], ["As", "8d", 0.2628, 0.25, 0.125]], "relaxed_in": "r²SCAN", "starting_structure": "a calculated one from the Materials Project"}, "ground_state": {"method": "r²SCAN", "program": "our DFT code", "energy_above_hull_meV_per_atom": 0, "magnetic_order": "none"}, "notes_on_the_results": {"notes": ["The holes lie in one valley at Γ.", "The permittivities are PBEsol's, with its gap widened by 0.71 eV, as much as HSE06 widens it between PBEsol's edges. 1/ε∞ − 1/ε₀, together with the polar phonons' energy, sets how strongly those of long wavelength scatter. At shorter wavelengths the scattering keeps more of PBEsol's own screening.", "The Seebeck coefficient and the power factor are from a model with these carriers alone, in which the conductivity is a power of the energy, fitted to the Boltzmann equation's solution. The power factor is the highest within the doping that the model covers, at about 8 × 10¹⁸ per cm³. The model leaves out scattering by dopants, screening by their carriers, and phonon drag. In our tests on 19 samples of seven crystals, within the doping that it covers, it gave 0.3 to 1.4 times the measured Seebeck coefficients, and typically 0.8 times. It gave 1.2 to 6 times four measured power factors. With a third as many wavevectors the power factor is 17% higher.", "With PBEsol's own bands (conductivity mass 0.36 mₑ) and electronic permittivity (12.9), the mobility would be about 1.3 times as high. With a third as many wavevectors for the carriers, the mobility is 2% higher. That is for the mean. The coarser mesh gives 600 in the basal plane and 940 along c."]}, "run_times": {"this_property": ["ABINIT, PBEsol search for band valleys with its ground state (8 atoms, bands with spin–orbit coupling): 19 min on 32 vCPUs (AMD EPYC).", "ABINIT, PBEsol DFPT electron–phonon coupling with its ground state and iterative Boltzmann mobilities (8 atoms, 3×3×3 q-mesh, k-meshes up to 46×46×46 near the band edge, bands with spin–orbit coupling): 2.8 h on 60 vCPUs (AMD EPYC)."]}}